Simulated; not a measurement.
{"formula": "ZnPdTeO6", "space_group": "P-31c", "property": "band gap", "method": {"name": "HSE06, without phonons or spin–orbit coupling, but for the values that name the coupling", "program": "dft", "known_error": "We have no test on such crystals, and in our tests on nine compounds of Pd, Pt or Ir without moments, none an oxide, fluoride or chloride, HSE06 missed the measured gap by 0.3 eV on average, either way."}, "notes": ["If this gap lies between the filled and the empty d levels of Pd, excitations within that shell can absorb light far below it.", "HSE06's band edges were sought on its k-mesh, at points where the ground state's bands lie at or near their edges, and where its own levels pointed to a narrower gap. So a place that symmetry doesn't fix is usually taken from those bands, and is only rough.", "The change that spin–orbit coupling makes to the gap is from HSE06 made self-consistent with it.", "Coordinates of k are in the reciprocal axes of the conventional cell."], "values": {"band_gap_eV": 3.25, "gap_type": "indirect", "valence_top_at": "near k = (0.54, −0.25, 0.4)", "conduction_bottom_at": "near k = (0.22, 0.21, 0.43)", "least_direct_gap_eV": 3.29, "least_direct_gap_at": "near k = (0.23, 0.23, 0.47)", "band_gap_with_spin_orbit_eV": 3.25, "least_direct_gap_with_spin_orbit_eV": 3.3}, "structure": {"cell": {"a": 5.09, "c": 8.953}, "sites": [["Zn", "2b", 0, 0, 0], ["Pd", "2c", "1/3", "2/3", 0.25], ["Te", "2d", "2/3", "1/3", 0.25], ["O", "12i", 0.0083, 0.3547, 0.6316]], "relaxed_in": "r²SCAN", "starting_structure": "a calculated one from the Alexandria database"}, "ground_state": {"method": "r²SCAN", "program": "dft", "energy_above_hull_meV_per_atom": 0, "band_gap_eV": 1.9, "band_gap_with_spin_orbit_eV": 1.91, "magnetic_order": "none"}, "notes_on_the_results": {"notes": ["At their nearest, the two edges' k-points lie 0.19 Å⁻¹ apart."]}, "run_times": {"this_property": ["HSE06 single point with band energies, 2 runs (18 atoms): 21 s (32 k-points, bands at 3 k-points) and 22 s (48 k-points, bands at 4 k-points) on 16 vCPUs (AMD EPYC).", "HSE06+SOC single point with band energies (18 atoms, 32 k-points, bands at 3 k-points): 1.9 min on 32 vCPUs (AMD EPYC).", "Together these used 74 vCPU-minutes."]}}